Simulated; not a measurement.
{"formula": "RaFeCl4", "space_group": "I4_122", "property": "magnetic ground state among collinear orders", "method": {"name": "r²SCAN+U+rVV10 (U = 2.5 eV on Fe)", "program": "dft", "known_error": "On oxides and halides with a U in our tests, it told rightly whether a magnet has a net moment or is an antiferromagnet in 158 of 184, missed measured ordered moments by 0.3 μB on average, and gave an order to 10 of 11 that really have none."}, "notes": ["The moments are spins alone, and a site's is that within a sphere whose radius is about 0.4 of its atom's shortest bond.", "The values with spin–orbit coupling rest on a further run, with no atom moved and the spins started along c. All the others leave it out.", "Nearly all the compounds of Ra from which the hull is built are copies of like elements' compounds, so a missing competing phase is likelier than usual.", "In our tests on five chlorides and bromides, the gap in r²SCAN with a U was up to 1.5 eV too narrow.", "With a U, an order of the d orbitals can distort a crystal far more than it really does."], "caution": "Some of these results are doubtful; see the notes after them.", "values": {"magnetic_order": "antiferromagnetic", "kind_of_order_is_decided_in_this_method": true, "net_moment_μB_per_formula_unit": 0.0, "site_moments_μB": {"Fe": [3.51, -3.51], "Cl": [0.04, -0.04]}, "with_spin_orbit": {"sizes_of_spin_moments_μB": {"Fe": 3.51}}, "without_it_on_the_same_k_points": {"sizes_of_spin_moments_μB": {"Fe": 3.51}}, "list_of_orders": [{"order": "the ground state's order (spins opposed in all of the Fe–Fe pairs at 5.34 Å)", "energy_meV_per_magnetic_atom": -1.0}, {"order": "spins opposed in 1/4 of the Fe–Fe pairs at 5.34 Å", "energy_meV_per_magnetic_atom": -0.8}, {"order": "spins opposed in half of the Fe–Fe pairs at 5.34 Å", "energy_meV_per_magnetic_atom": -0.5}, {"order": "spins opposed in 3/4 of the Fe–Fe pairs at 5.34 Å", "energy_meV_per_magnetic_atom": -0.4}, {"order": "parallel spins", "energy_meV_per_magnetic_atom": 0}]}, "structure": {"cell": {"a": 9.835, "c": 8.375}, "sites": [["Ra", "4a", 0, 0, 0], ["Fe", "4b", 0, 0, 0.5], ["Cl", "16g", 0.0064, 0.6825, 0.9243]], "relaxed_in": "r²SCAN+U+rVV10 (U = 2.5 eV on Fe)", "starting_structure": "a guess, made by putting other elements into a known structure and scaling its cell"}, "ground_state": {"method": "r²SCAN+U+rVV10", "program": "dft", "energy_above_hull_meV_per_atom": 82}, "notes_on_the_results": {"notes": ["By their coarse meshes of k-points, the list's energies can be several meV off.", "The crystal's relaxation began in space group I4_1/amd with 12 atoms in the primitive cell, and didn't keep that symmetry.", "Spins are opposed in all of the Fe–Fe pairs at 5.34 Å. The spins form alternating (110) layers, 3.5 Å apart.", "This is the lowest state found from six collinear starts. The list's distances and energies, per Fe, are from rougher runs with fewer k-points, on the structure relaxed from parallel spins. With the full k-points, and relaxed only where that promised a gain, this state lies 1.0 meV per Fe below parallel spins. Relaxing this order promised next to no gain, so its structure is the one to which the parallel start relaxed. The list leaves out the state without moments, which lies at +4097.", "The electrons with a U may settle in several states, and this is the lowest that a search found in this cell. The orbitals with a U have less symmetry than the starting structure, and the atoms were free to follow. A run that starts from free atoms' orbitals, with high parallel spins, ends instead in another insulating state. Before DFT's relaxation, which may have begun from a structure that a learned potential had relaxed, that lies 6 meV per atom above the lowest state that a search of the orbitals finds."]}}